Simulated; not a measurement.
{"material": "Si₀.₁₂₅Ge₀.₈₇₅/Si₀.₃₇₅Ge₀.₆₂₅ on Si₀.₅Ge₀.₅(001)", "family": "junctions of silicon, germanium and tin", "design": {"substrate": "Si0.5Ge0.5", "face": "001", "first": "Si0.125Ge0.875", "second": "Si0.375Ge0.625"}, "junction": "Si₀.₁₂₅Ge₀.₈₇₅/Si₀.₃₇₅Ge₀.₆₂₅ on Si₀.₅Ge₀.₅(001)", "substrate": "Si0.5Ge0.5", "face": "001", "method": "VASP. Each layer is strained to the substrate's lattice and relaxed in r²SCAN+rVV10. Its band edges are HSE06's, plus the shift that spin–orbit coupling gives the valence edge in r²SCAN. A superlattice of the two, relaxed in r²SCAN, lines them up. An alloy's conduction edge is the centre of its lowest unfolded valley. Its valence edge comes from the centre of its cell's three top levels, split again by the standard three-band formula, with its parents' calculated splitting under this strain and the cell's own strength of spin–orbit coupling.", "check_against_measurements": {"summary": "Against 19 measured junctions on (001), the barrier for holes missed by 0.10 eV on average, which passed narrowly. Most were measured by only one laboratory each, 17 have pure silicon as one side, and only three differ in tin, by up to 10%. The four barriers for electrons all join silicon to alloys with at most 35% germanium, so those in germanium-rich or tin alloys are unchecked, as are junctions of germanium with its tin alloys, the (110) face and the gaps.", "properties": {"barrier for holes": {"bar": "met", "least_change_taken_as_resolved": "0.2 eV"}, "barrier for electrons": {"bar": "missed, with only four measured junctions against the six needed, though those were 0.05 eV off on average", "least_change_taken_as_resolved": "0.2 eV"}}}, "limits": "The atoms are at rest and the interfaces abrupt. Each layer is taken as coherent and uniform, whether or not it could be grown so. This method's gaps are mostly too small, by up to about 0.3 eV in cubic III–V compounds, 0.5 in cubic II–VI ones and 0.9 in ZnO, so it can close a narrow gap that is really open. Against the centre of the top levels in cells of 256 atoms, in r²SCAN without spin–orbit coupling, an alloy's valence edge was mostly within 0.04 eV, but up to 0.12 too low in alloys of very unlike anions, whose highest, partly localised level lay up to 0.18 above it. The small cell also mixes the valleys, so the conduction edge can lie 0.3 eV above the cell's lowest level, and is then uncertain by about 0.1.", "definition": "A barrier is the step in energy that a carrier meets in passing from the first layer into the second, as the mean of the superlattice's two interfaces. For electrons it is the second layer's conduction edge less the first's, and for holes the first layer's valence edge less the second's.", "barriers_eV": {"HSE06": {"electrons": -0.102, "holes": 0.242}, "HSE06 with spin–orbit coupling": {"electrons": -0.102, "holes": 0.261}}, "alignment_as_calculated": "of type II, with electrons in the second layer and holes in the first, whose edges lie 0.67 eV apart, though its smaller barrier is near enough to zero for the method's error to change the type", "first_layer": {"material": "Si0.125Ge0.875", "cell": "one special quasirandom structure of 32 atoms", "unstrained_a_by_Vegards_law_A": 5.623, "mean_strain_in_plane_percent": -1.46, "strain_along_growth_axis_percent": 0.97, "mean_tensile_stress_in_plane_GPa": -2.2, "mean_bond_lengths_A": {"Ge–Ge": 2.429, "Si–Ge": 2.391, "Si–Si": 2.357}, "band_gap_eV": {"HSE06": 0.864, "HSE06 with spin–orbit coupling": 0.777}, "HSE06_valleys_above_conduction_edge_eV": {"Δ": [0.0, 0.0, 0.22], "L": [0.09, 0.07, 0.08, 0.07], "X": [0.18, 0.16, 0.33], "Γ": [0.54]}, "splitting_of_top_two_valence_bands_from_its_parents_under_this_strain_eV": 0.101, "small_cells_own_highest_level_above_the_valence_edge_eV": -0.004, "structure_before_relaxing": {"cell_A": [[7.836, 0.0, 0.0], [0.0, 7.836, 0.0], [0.0, 0.0, 11.402]], "symbols": ["Si", "Si", "Ge", "Ge", "Ge", "Ge", "Ge", "Ge", "Ge", "Ge", "Ge", "Ge", "Ge", "Ge", "Ge", "Ge", "Ge", "Ge", "Ge", "Si", "Ge", "Ge", "Ge", "Si", "Ge", "Ge", "Ge", "Ge", "Ge", "Ge", "Ge", "Ge"], "positions_A": [[0.0, 0.0, 0.713], [1.959, 0.0, 2.138], [1.959, 1.959, 3.563], [0.0, 1.959, 4.989], [0.0, 0.0, 6.414], [1.959, 0.0, 7.839], [1.959, 1.959, 9.264], [0.0, 1.959, 10.69], [0.0, 3.918, 0.713], [1.959, 3.918, 2.138], [1.959, 5.877, 3.563], [0.0, 5.877, 4.989], [0.0, 3.918, 6.414], [1.959, 3.918, 7.839], [1.959, 5.877, 9.264], [0.0, 5.877, 10.69], [3.918, 0.0, 0.713], [5.877, 0.0, 2.138], [5.877, 1.959, 3.563], [3.918, 1.959, 4.989], [3.918, 0.0, 6.414], [5.877, 0.0, 7.839], [5.877, 1.959, 9.264], [3.918, 1.959, 10.69], [3.918, 3.918, 0.713], [5.877, 3.918, 2.138], [5.877, 5.877, 3.563], [3.918, 5.877, 4.989], [3.918, 3.918, 6.414], [5.877, 3.918, 7.839], [5.877, 5.877, 9.264], [3.918, 5.877, 10.69]]}, "structure_after_relaxing": {"cell_A": [[7.836, 0.0, 0.0], [0.0, 7.836, 0.0], [0.0, 0.0, 11.355]], "symbols": ["Si", "Si", "Ge", "Ge", "Ge", "Ge", "Ge", "Ge", "Ge", "Ge", "Ge", "Ge", "Ge", "Ge", "Ge", "Ge", "Ge", "Ge", "Ge", "Si", "Ge", "Ge", "Ge", "Si", "Ge", "Ge", "Ge", "Ge", "Ge", "Ge", "Ge", "Ge"], "positions_A": [[0.025, 0.006, 0.737], [1.942, 0.008, 2.108], [1.982, 1.927, 3.542], [0.004, 1.955, 4.961], [0.0, 0.005, 6.393], [1.967, 0.009, 7.807], [1.982, 1.956, 9.255], [0.004, 1.929, 10.673], [0.0, 3.914, 0.716], [1.967, 3.909, 2.129], [1.96, 5.907, 3.512], [0.005, 5.881, 4.962], [0.005, 3.913, 6.388], [1.963, 3.909, 7.812], [1.96, 5.881, 9.225], [0.005, 5.908, 10.674], [3.892, 0.026, 0.71], [5.896, 0.008, 2.107], [5.854, 1.954, 3.565], [3.913, 1.95, 4.955], [3.918, 0.028, 6.365], [5.869, 0.009, 7.806], [5.855, 1.951, 9.261], [3.915, 1.954, 10.651], [3.918, 3.892, 0.687], [5.869, 3.91, 2.13], [5.876, 5.882, 3.538], [3.912, 5.886, 4.956], [3.913, 3.891, 6.358], [5.873, 3.909, 7.812], [5.878, 5.885, 9.23], [3.915, 5.882, 10.65]]}}, "second_layer": {"material": "Si0.375Ge0.625", "cell": "one special quasirandom structure of 32 atoms", "unstrained_a_by_Vegards_law_A": 5.568, "mean_strain_in_plane_percent": -0.48, "strain_along_growth_axis_percent": 0.1, "mean_tensile_stress_in_plane_GPa": -0.6, "mean_bond_lengths_A": {"Ge–Ge": 2.434, "Si–Ge": 2.393, "Si–Si": 2.361}, "band_gap_eV": {"HSE06": 1.005, "HSE06 with spin–orbit coupling": 0.936}, "HSE06_valleys_above_conduction_edge_eV": {"Δ": [0.0, 0.0, 0.02], "X": [0.12, 0.11, 0.11], "L": [0.3, 0.26, 0.3, 0.31], "Γ": [1.15]}, "splitting_of_top_two_valence_bands_from_its_parents_under_this_strain_eV": 0.042, "small_cells_own_highest_level_above_the_valence_edge_eV": 0.0, "structure_before_relaxing": {"cell_A": [[7.836, 0.0, 0.0], [0.0, 7.836, 0.0], [0.0, 0.0, 11.187]], "symbols": ["Si", "Ge", "Ge", "Ge", "Ge", "Ge", "Si", "Ge", "Si", "Ge", "Si", "Ge", "Ge", "Ge", "Ge", "Ge", "Si", "Si", "Si", "Ge", "Ge", "Ge", "Ge", "Si", "Si", "Ge", "Ge", "Si", "Ge", "Si", "Ge", "Si"], "positions_A": [[0.0, 0.0, 0.699], [1.959, 0.0, 2.098], [1.959, 1.959, 3.496], [0.0, 1.959, 4.894], [0.0, 0.0, 6.293], [1.959, 0.0, 7.691], [1.959, 1.959, 9.089], [0.0, 1.959, 10.488], [0.0, 3.918, 0.699], [1.959, 3.918, 2.098], [1.959, 5.877, 3.496], [0.0, 5.877, 4.894], [0.0, 3.918, 6.293], [1.959, 3.918, 7.691], [1.959, 5.877, 9.089], [0.0, 5.877, 10.488], [3.918, 0.0, 0.699], [5.877, 0.0, 2.098], [5.877, 1.959, 3.496], [3.918, 1.959, 4.894], [3.918, 0.0, 6.293], [5.877, 0.0, 7.691], [5.877, 1.959, 9.089], [3.918, 1.959, 10.488], [3.918, 3.918, 0.699], [5.877, 3.918, 2.098], [5.877, 5.877, 3.496], [3.918, 5.877, 4.894], [3.918, 3.918, 6.293], [5.877, 3.918, 7.691], [5.877, 5.877, 9.089], [3.918, 5.877, 10.488]]}, "structure_after_relaxing": {"cell_A": [[7.836, 0.0, 0.0], [0.0, 7.836, 0.0], [0.0, 0.0, 11.148]], "symbols": ["Si", "Ge", "Ge", "Ge", "Ge", "Ge", "Si", "Ge", "Si", "Ge", "Si", "Ge", "Ge", "Ge", "Ge", "Ge", "Si", "Si", "Si", "Ge", "Ge", "Ge", "Ge", "Si", "Si", "Ge", "Ge", "Si", "Ge", "Si", "Ge", "Si"], "positions_A": [[-0.025, 0.001, 0.723], [1.97, -0.03, 2.063], [1.962, 1.964, 3.459], [-0.035, 1.96, 4.843], [0.005, 0.003, 6.277], [1.972, 0.028, 7.7], [1.99, 1.957, 9.104], [0.023, 1.959, 10.479], [0.003, 3.918, 0.708], [1.97, 3.95, 2.061], [1.988, 5.873, 3.48], [0.024, 5.875, 4.85], [-0.026, 3.915, 6.295], [1.971, 3.892, 7.699], [1.985, 5.881, 9.11], [-0.013, 5.878, 10.502], [3.943, 0.004, 0.677], [5.867, 0.024, 2.057], [5.872, 1.934, 3.431], [3.952, 1.959, 4.842], [3.913, -0.024, 6.24], [5.864, -0.008, 7.676], [5.846, 1.986, 9.075], [3.898, 1.96, 10.478], [3.915, 3.915, 0.662], [5.867, 3.892, 2.056], [5.848, 5.903, 3.454], [3.897, 5.875, 4.847], [3.944, 3.941, 6.258], [5.865, 3.925, 7.676], [5.849, 5.849, 9.081], [3.929, 5.877, 10.5]]}}, "superlattice_before_relaxing": {"cell_A": [[7.836, 0.0, 0.0], [0.0, 7.836, 0.0], [0.0, 0.0, 33.753]], "symbols": ["Si", "Si", "Ge", "Ge", "Ge", "Ge", "Ge", "Ge", "Ge", "Ge", "Ge", "Ge", "Ge", "Ge", "Ge", "Ge", "Ge", "Ge", "Ge", "Si", "Ge", "Ge", "Ge", "Si", "Ge", "Ge", "Ge", "Ge", "Ge", "Ge", "Ge", "Ge", "Si", "Si", "Ge", "Ge", "Ge", "Ge", "Ge", "Ge", "Ge", "Ge", "Ge", "Si", "Ge", "Ge", "Ge", "Ge", "Si", "Ge", "Ge", "Ge", "Ge", "Ge", "Si", "Ge", "Si", "Ge", "Si", "Ge", "Ge", "Ge", "Ge", "Ge", "Si", "Si", "Si", "Ge", "Ge", "Ge", "Ge", "Si", "Si", "Ge", "Ge", "Si", "Ge", "Si", "Ge", "Si", "Si", "Ge", "Ge", "Ge", "Si", "Ge", "Si", "Ge", "Si", "Si", "Si", "Ge", "Si", "Ge", "Ge", "Si"], "positions_A": [[0.025, 0.006, 0.737], [1.942, 0.008, 2.108], [1.982, 1.927, 3.542], [0.004, 1.955, 4.961], [0.0, 0.005, 6.393], [1.967, 0.009, 7.807], [1.982, 1.956, 9.255], [0.004, 1.929, 10.673], [0.0, 3.914, 0.716], [1.967, 3.909, 2.129], [1.96, 5.907, 3.512], [0.005, 5.881, 4.962], [0.005, 3.913, 6.388], [1.963, 3.909, 7.812], [1.96, 5.881, 9.225], [0.005, 5.908, 10.674], [3.892, 0.026, 0.71], [5.896, 0.008, 2.107], [5.854, 1.954, 3.565], [3.913, 1.95, 4.955], [3.918, 0.028, 6.365], [5.869, 0.009, 7.806], [5.855, 1.951, 9.261], [3.915, 1.954, 10.651], [3.918, 3.892, 0.687], [5.869, 3.91, 2.13], [5.876, 5.882, 3.538], [3.912, 5.886, 4.956], [3.913, 3.891, 6.358], [5.873, 3.909, 7.812], [5.878, 5.885, 9.23], [3.915, 5.882, 10.65], [0.025, 0.006, 12.092], [1.942, 0.008, 13.462], [1.982, 1.927, 14.896], [0.004, 1.955, 16.315], [0.0, 3.914, 12.071], [1.967, 3.909, 13.484], [1.96, 5.907, 14.867], [0.005, 5.881, 16.316], [3.892, 0.026, 12.064], [5.896, 0.008, 13.462], [5.854, 1.954, 14.919], [3.913, 1.95, 16.309], [3.918, 3.892, 12.041], [5.869, 3.91, 13.485], [5.876, 5.882, 14.892], [3.912, 5.886, 16.311], [7.812, 0.001, 17.755], [1.97, 7.806, 19.095], [1.962, 1.964, 20.49], [7.801, 1.96, 21.875], [0.005, 0.003, 23.309], [1.972, 0.028, 24.732], [1.99, 1.957, 26.136], [0.023, 1.959, 27.511], [0.003, 3.918, 17.74], [1.97, 3.95, 19.093], [1.988, 5.873, 20.512], [0.024, 5.875, 21.882], [7.81, 3.915, 23.326], [1.971, 3.892, 24.731], [1.985, 5.881, 26.142], [7.823, 5.878, 27.533], [3.943, 0.004, 17.709], [5.867, 0.024, 19.089], [5.872, 1.934, 20.463], [3.952, 1.959, 21.874], [3.913, 7.812, 23.272], [5.864, 7.828, 24.708], [5.846, 1.986, 26.107], [3.898, 1.96, 27.51], [3.915, 3.915, 17.693], [5.867, 3.892, 19.088], [5.848, 5.903, 20.486], [3.897, 5.875, 21.879], [3.944, 3.941, 23.29], [5.865, 3.925, 24.707], [5.849, 5.849, 26.113], [3.929, 5.877, 27.532], [7.812, 0.001, 28.903], [1.97, 7.806, 30.242], [1.962, 1.964, 31.638], [7.801, 1.96, 33.023], [0.003, 3.918, 28.888], [1.97, 3.95, 30.24], [1.988, 5.873, 31.659], [0.024, 5.875, 33.029], [3.943, 0.004, 28.857], [5.867, 0.024, 30.236], [5.872, 1.934, 31.611], [3.952, 1.959, 33.022], [3.915, 3.915, 28.841], [5.867, 3.892, 30.235], [5.848, 5.903, 31.633], [3.897, 5.875, 33.027]]}, "superlattice_after_relaxing": {"cell_A": [[7.836, 0.0, 0.0], [0.0, 7.836, 0.0], [0.0, 0.0, 33.753]], "symbols": ["Si", "Si", "Ge", "Ge", "Ge", "Ge", "Ge", "Ge", "Ge", "Ge", "Ge", "Ge", "Ge", "Ge", "Ge", "Ge", "Ge", "Ge", "Ge", "Si", "Ge", "Ge", "Ge", "Si", "Ge", "Ge", "Ge", "Ge", "Ge", "Ge", "Ge", "Ge", "Si", "Si", "Ge", "Ge", "Ge", "Ge", "Ge", "Ge", "Ge", "Ge", "Ge", "Si", "Ge", "Ge", "Ge", "Ge", "Si", "Ge", "Ge", "Ge", "Ge", "Ge", "Si", "Ge", "Si", "Ge", "Si", "Ge", "Ge", "Ge", "Ge", "Ge", "Si", "Si", "Si", "Ge", "Ge", "Ge", "Ge", "Si", "Si", "Ge", "Ge", "Si", "Ge", "Si", "Ge", "Si", "Si", "Ge", "Ge", "Ge", "Si", "Ge", "Si", "Ge", "Si", "Si", "Si", "Ge", "Si", "Ge", "Ge", "Si"], "positions_A": [[0.025, 0.004, 0.727], [1.94, 0.006, 2.097], [1.987, 1.93, 3.524], [0.002, 1.957, 4.942], [0.0, 0.011, 6.391], [1.968, 0.012, 7.808], [1.984, 1.956, 9.262], [0.006, 1.929, 10.683], [-0.008, 3.912, 0.69], [1.966, 3.912, 2.103], [1.951, 5.905, 3.503], [0.008, 5.88, 4.968], [0.004, 3.908, 6.387], [1.964, 3.907, 7.814], [1.96, 5.881, 9.23], [0.005, 5.907, 10.684], [3.89, -0.03, 0.702], [5.896, -0.007, 2.097], [5.846, 1.955, 3.541], [3.913, 1.952, 4.946], [3.916, 0.029, 6.359], [5.867, 0.01, 7.808], [5.853, 1.952, 9.269], [3.913, 1.955, 10.662], [3.923, 3.948, 0.661], [5.867, 3.926, 2.116], [5.883, 5.882, 3.544], [3.908, 5.885, 4.948], [3.913, 3.89, 6.354], [5.872, 3.908, 7.814], [5.877, 5.885, 9.237], [3.914, 5.881, 10.662], [0.026, 0.006, 12.102], [1.94, 0.008, 13.474], [1.979, 1.917, 14.919], [0.009, 1.948, 16.361], [0.003, 3.913, 12.088], [1.967, 3.909, 13.513], [1.961, 5.918, 14.891], [-0.005, 5.889, 16.333], [3.891, 0.03, 12.076], [5.898, 0.014, 13.473], [5.858, 1.95, 14.947], [3.91, 1.942, 16.338], [3.915, 3.888, 12.059], [5.869, 3.904, 13.502], [5.874, 5.886, 14.895], [3.923, 5.896, 16.334], [7.814, -0.009, 17.742], [1.966, 7.808, 19.089], [1.957, 1.969, 20.48], [7.8, 1.963, 21.869], [0.006, 0.002, 23.301], [1.974, 0.028, 24.728], [1.991, 1.958, 26.134], [0.023, 1.962, 27.509], [0.006, 3.929, 17.701], [1.97, 3.948, 19.067], [1.991, 5.869, 20.497], [0.025, 5.872, 21.87], [7.81, 3.916, 23.322], [1.973, 3.891, 24.726], [1.987, 5.878, 26.142], [7.821, 5.875, 27.534], [3.942, 0.025, 17.715], [5.871, 0.021, 19.081], [5.879, 1.939, 20.445], [3.954, 1.962, 21.857], [3.913, 7.813, 23.261], [5.864, 7.827, 24.702], [5.845, 1.987, 26.102], [3.899, 1.964, 27.512], [3.913, 3.895, 17.663], [5.869, 3.895, 19.057], [5.846, 5.898, 20.474], [3.897, 5.873, 21.869], [3.945, 3.94, 23.282], [5.864, 3.925, 24.701], [5.847, 5.846, 26.11], [3.931, 5.873, 27.535], [7.81, 0.002, 28.898], [1.971, 7.805, 30.231], [1.96, 1.95, 31.64], [7.808, 1.918, 33.045], [0.001, 3.917, 28.895], [1.965, 3.95, 30.256], [1.983, 5.887, 31.663], [0.026, 5.916, 33.053], [3.946, 0.004, 28.851], [5.867, 0.026, 30.234], [5.876, 1.92, 31.629], [3.945, 1.945, 33.03], [3.917, 3.914, 28.858], [5.872, 3.889, 30.259], [5.853, 5.916, 31.644], [3.895, 5.89, 33.026]]}, "run_times": ["r²SCAN+rVV10 relaxation of a strained layer in VASP, 2 runs (32 atoms): 1,251 to 1,374 s each on 16 vCPUs (AMD EPYC).", "r²SCAN and HSE06 levels of a strained layer in VASP, 2 runs (32 atoms): 2,267 to 2,819 s each on 16 vCPUs (AMD EPYC).", "r²SCAN levels of a strained layer, without and with spin–orbit coupling, in VASP, 2 runs (32 atoms): 746 to 756 s each on 16 vCPUs (AMD EPYC).", "r²SCAN relaxation of the superlattice in VASP (96 atoms): 679 s on 60 vCPUs (Intel Xeon)."]}